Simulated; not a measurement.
{"formula": "Ag3Ga5", "space_group": "Imm2", "property": "orbital make-up of the electronic states", "method": {"name": "r²SCAN, with Löwdin's projections of the states", "program": "our DFT code", "known_error": "In our tests on 61 crystals, our DFT code and VASP agreed within 0.05 eV on a centre and 1 point on a share nine times in ten, but another choice of orbitals often changes a share by 10 to 60% of itself, and typically moves a centre by 0.1 eV, or by 0.3 for an early metal's d and 0.7 for a metal's p."}, "notes": ["Our DFT code projects the states on free atoms' orbitals, made orthogonal by Löwdin's method, and our own script averages over energy, so counts and shares are approximate.", "A shell's centre is the mean energy of the middle 80% of its filled states, over all its element's atoms, and its marks are the means around their 10% and 90% points. Its count includes its share of the bonds, so a formally empty shell has one too.", "Energies are from the Fermi level, and states are counted down to −12 eV, or −17 for Ga 4s and Ga 4p. A shell may have gaps between its marks, so its centre is a mean and needn't be a level. Weight in a distant band can pull a mark far out, and the centre too.", "Densities of states are of both spins, and are converged to about 5%, except beside narrow peaks and in dips. Those at the Fermi level are averaged over about 0.1 eV, so beside a steep edge they take in its tail.", "The rest of the states lies in shells that aren't named, such as most elements' outer s, or in no orbital, as between the atoms. Most metals' empty p shells aren't projected on, so their neighbours' counts and shares take in part of that weight."], "values": {"filled_shells": {"Ag 4d": {"electrons_per_atom": 9.8, "centre_eV": -5.3, "lower_mark_eV": -6.5, "upper_mark_eV": -4.0}, "Ga 4s": {"electrons_per_atom": 1.3, "centre_eV": -5.86, "lower_mark_eV": -9.9, "upper_mark_eV": -1.2}, "Ga 4p": {"electrons_per_atom": 2.1, "centre_eV": -4.03, "lower_mark_eV": -8.6, "upper_mark_eV": -0.7}}, "states_at_the_fermi_level_per_eV_per_atom": 0.31, "mean_states_per_eV_per_atom_in_ranges_from_the_fermi_level": {"−1.5 to 0 eV": 0.32, "−0.3 to 0 eV": 0.32, "0 to 0.3 eV": 0.32, "0 to 1.5 eV": 0.32}, "shares_at_the_fermi_level_percent": {"Ga 4p": 61, "Ga 4s": 21, "Ag 4d": 7, "the rest": 11}, "states_at_the_fermi_level_per_eV_per_atom_of_its_element": {"Ag 4d": 0.056, "Ga 4s": 0.11, "Ga 4p": 0.3}}, "structure": {"cell": {"a": 2.876, "b": 4.49, "c": 22.066}, "sites": [["Ag", "2a", 0, 0, 0], ["Ag", "2a", 0, 0, 0.2955], ["Ag", "2b", 0, 0.5, 0.384], ["Ga", "2a", 0, 0, 0.5388], ["Ga", "2a", 0, 0, 0.7675], ["Ga", "2b", 0, 0.5, 0.1618], ["Ga", "2b", 0, 0.5, 0.6191], ["Ga", "2b", 0, 0.5, 0.9182]], "relaxed_in": "r²SCAN", "starting_structure": "a calculated one from the Alexandria database"}, "ground_state": {"method": "r²SCAN", "program": "our DFT code", "energy_above_hull_meV_per_atom": 98, "magnetic_order": "none"}, "notes_on_the_results": {"notes": ["Within 1.5 eV of the Fermi level the density of states, per eV and atom and averaged over about 0.1 eV, is highest (0.36) at −1.25 eV. Within 1.5 eV of the Fermi level it is lowest (0.29) at −0.95 eV."]}, "run_times": {"this_property": ["Our DFT code, r²SCAN single point with density of states (8 atoms, 12×12×12 k-mesh, 23×23×23 k-mesh for the density of states): 4.3 min on 16 vCPUs (Intel Xeon)."]}}